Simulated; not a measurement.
{"title": "A matched pair for the selective deposition of Ru: Ru(EtCp)₂, with SiMe₂Cl₂ as the inhibitor, on Ru(0001) and on Si₃N₄", "precursor": "Ru(EtCp)₂ [bis(ethylcyclopentadienyl)ruthenium]", "inhibitor": "SiMe₂Cl₂ [dichlorodimethylsilane]", "series": ["Selective deposition: Ru(EtCp)₂ [bis(ethylcyclopentadienyl)ruthenium], after each inhibitor, on two surfaces. The first is bare Ru(0001), and the second is amorphous Si₃N₄ with 4.3 NH₂ and 4.3 NH per nm²"], "method": "Plane-wave PAW DFT, on periodic slabs. Learned potentials quenched any glass and proposed the poses and paths, and r²SCAN+rVV10 refined the lowest, so it gives the structures, bond lengths and charges. The other functionals' energies are single points on those structures, with hybrids only where the slab has a gap. A lower pose or path may exist, and only a few sorts of first reaction were searched. On a layer those were up to three sorts at what is left of the surface, and one attack on the inhibitor.", "known_errors": "Such calculations failed our test of whether they predict a measured selectivity. A kinetic rule, which we fixed beforehand, turned their energies into a call of growth on one surface, on the other, or with no selectivity. It was right for 22 of 50 published cases (44%), where always saying “no selectivity” is right for 25. Of the 25 selective cases it got 6 and had 3 backwards, and it called 9 of the other 25 selective. Where all the functionals agreed it was right for 19 of 38. On 24 further cases it got 11, as does that same guess. This tests the slabs, the energies and that rule together, and says nothing of any one energy's accuracy. The simpler comparisons of rates that are given here weren't tested themselves, and neither they nor the methods' agreement should be read as a forecast of whether or where a film grows. Each surface is one small, ideal patch, which is taken to stay as it is. A rate is that of the most reactive site that was found, however scarce, so a face with few such sites can seem as reactive as one with many. Steps, grain boundaries, dirt, later reactions, the precursor's decomposition in the gas and the growth of nuclei are left out, so a ratio of first steps' rates isn't a film's selectivity. This method's transition states missed our check against measurements: r²SCAN+rVV10 put 18 of 19, mostly of small molecules on silicon and metals, lower against the gas than experiments do, and was off by 0.38 eV on average (76% of their mean size, or 3.7 decades in a rate at 250 °C), and rev-vdW-DF2 by 0.30 eV (59%). A second check judged r²SCAN+rVV10's mean errors by pass marks that we fixed beforehand. Its measurements are mostly of small molecules, and its desorptions mostly of weakly bound ones, near 200 K. The 55 free-energy barriers to desorption from metals were 22% off, mostly too high, which passes, but is no better than guessing one value for all (rev-vdW-DF2 was 30% off, mostly too low, and misses). Without Au and Ag r²SCAN+rVV10's error is 32%, which would miss. The 31 on bare oxides and graphite were 18% off, which passes (rev-vdW-DF2 was 29% off, and misses). The 20 prefactors of desorption were 1.5 decades off, mostly too high, which only just passes, but is no better than guessing one value for all. The 16 free-energy barriers to a first reaction on metals were 26% off, mostly too low, which misses (rev-vdW-DF2 was 26% off, mostly too low, and misses). The 14 free-energy barriers to a layer's decomposition on metals were 51% off, mostly too high, which misses, and is no better than guessing one value for all (rev-vdW-DF2 was 50% off, and misses). The worst was four times too high, in a perfect layer that left its fragments no free site, and 3 more layers gave no value. The 10 chances that a precursor reacts at a collision were 4.2 decades off, too high in 8, which misses, and is no better than guessing one value for all (rev-vdW-DF2 was 4.0 decades off, too high in 8, and misses). About half of those references are our estimates from the dose that saturates a face, whereas the calculation is for its best site. The 12 chances that H₂ or CH₄ reacts at a collision with a metal were 1.6 decades off, too high in 12, which passes (rev-vdW-DF2 was 1.0 decades off, too high in 10, and passes). The 43 full layers' densities were 27% off, which misses. On metals the outcome was right for 42 of 43 molecules that react on heating, and 18 of 27 that leave whole, which misses. Another 5 of its slowest cases hadn't ended. No rate was checked for a precursor of Mo, Ru or Hf, on a native oxide, or for any precursor on a layer. The Si₃N₄ slab isn't in its lowest form. The values here count from the slab as it was prepared, unless they say otherwise.", "definitions": "Energies are electronic ones, in eV, with no zero-point term. A binding energy, a top and a reaction energy count from the surface and the molecule apart, and are negative where they lie lower. A reaction's top is its highest saddle, or what stands in for one, and its products may lie higher still. Its barrier is that top above the whole molecule's bound state, as it's given. No barrier was searched between that state and the gas or a path's start, so the desorption barrier is taken as the binding's size. A reaction's values are those of the site where its path was followed, and its product may lie lower at another. A table of the fastest reaction's rates takes each method's own fastest at each temperature. Where an earlier saddle is given, though, it does lie between the gas and the bound state, and the top is the highest after it. But on a layer each reaction's way in from the gas was followed too, and gives the top where it's the harder step. A layer's loss counts from the intact layer, with any co-reactant apart. It's that of one of the better-held molecules, so a weaker one may go sooner, and the last ones later. A method that has no value for it is given r²SCAN+rVV10's in the fates. Those and the uptakes are a freshly dosed layer's, before any co-reactant. A star marks what is bound to the surface, and ·H a molecule or ligand that has taken up a hydrogen.", "rates": {"about": "Rates are by transition-state theory, from each named method's energies on r²SCAN+rVV10's structures, with a value for each temperature. The spread is the range of the methods' logarithms. rev-vdW-DF2 and optB88-vdW are close kin, so their agreement shows little. Gases are ideal, with their translation, rigid rotation, symmetry number and spin. Calculated vibrations are r²SCAN+rVV10's harmonic ones, of the whole molecule and of the surface's light atoms that it engages. A small imaginary one counts as real, and any under 50 cm⁻¹ is raised to that. Estimated vibrations come from a rule of ours, which turns a gas's rigid motions into soft vibrations and is fitted to calculated ones, so their prefactors are only typical ones. On 919 calculated states, most of them outside that fit, it misses the free energy's thermal part by 12% on average (about 13-fold in a rate at 280 °C), and by far more with bulky ligands, so it's shifted to match a like calculated state where there is one. For a bulky precursor that is bonded or reacting on an insulator's layer, that shift instead comes from fits of ours to how tightly its structure is held, made on about 4,000 calculated states. With each face left out in turn, they miss those states' thermal part by 5% on average (about threefold in a rate at 250 °C). They're less sure in the most crowded states, and at a top that is no saddle. On a conductor's layer the same fits are used, and are less sure, since they were made on insulators. They're corrected there by half of their mean miss on the clean face, for that precursor or else for others. Every site is taken to cover 0.2 nm², to match the calculated one, to ignore its neighbours and to trap each molecule that strikes it while it's empty. Desorption follows from that by detailed balance. Where an earlier saddle lies between the gas and the bound molecule, desorption has to cross that too. “At once” marks a constant over kT/h, about 10¹³ s⁻¹, where this theory fails and no spread is given. A reaction's rate is how fast an unreacted site is converted for good, if that were its only reaction. A product can fall back until its by-product leaves, or until a further step uses it up, which is assumed to take a second. Only the time that a site spends unreacted is counted, so a rate can exceed that step's. A layer's group that leaves as a molecule counts as lost only once it's in the gas. An H atom that splits off an arriving molecule on a metal is assumed not to return. The rate includes the wait for a molecule, so it can't exceed the collisions, and methods that all reach that limit may still differ on the barrier. Tunnelling, other conformers and a weakly bound molecule's free gliding are left out, so the spread isn't the whole error. These are single steps on an ideal face, and not rates of growth.", "celsius": [150, 250, 350], "pressures_Pa": {"precursor": 10, "inhibitor": 100}}, "surfaces": {"Ru(0001)": {"is": "bare Ru(0001)", "work_function_eV": {"r²SCAN+rVV10": 5.15}}, "Si₃N₄": {"is": "amorphous Si₃N₄ with 4.3 NH₂ and 4.3 NH per nm²", "note": "This is one patch of 1.2 nm² of one glass, whose sites differ from each other and from other patches'. Its top has tetrahedra that share an edge, which may be unusually reactive.", "slab's_band_edges_from_the_vacuum_eV": {"r²SCAN+rVV10": {"highest_filled": -4.53, "lowest_empty": -0.76}, "HSE06-D3(BJ)": {"highest_filled": -5.15, "lowest_empty": -0.75}}}}, "precursor_on_the_clean_surfaces": {"Ru(0001)": {"cell": "1.01 nm², 64 atoms before the gas, 3×3 k-points and 510 eV", "doubts": ["Some of these results are doubtful; see the notes after them."], "whole_molecule": {"held_by": "3 bonds between its Ru and the face's Ru and 5 bonds between its C and the face's Ru", "shortest_distances_Å": {"its Ru to the face's Ru": 2.56, "its C to the face's Ru": 2.14}, "its_most_stretched_bond": "Ru–C, by 114%", "bader_charge_of_the_bound_molecule_e": -0.38, "binding_energy_eV": {"r²SCAN+rVV10": -3.15, "rev-vdW-DF2": -2.7, "optB88-vdW": -2.62, "spread": "0.53 eV (17%)"}, "vibrations": "calculated", "desorption": {"log10_prefactor_per_second_at_250_C": 18.1, "log10_rate_constant_per_second": {"r²SCAN+rVV10": [-20.3, -13.0, -8.0], "rev-vdW-DF2": [-15.0, -8.6, -4.3], "optB88-vdW": [-14.0, -7.9, -3.7], "spread": [6.3, 5.1, 4.3]}}}, "fastest_reaction_by_r²SCAN+rVV10_at_250_C": {"equation": "Ru(EtCp)₂ → C₁₄H₁₇Ru* + H*, by C–H scission", "doubts": ["Its top is the highest structure on the lowest way through all that DFT's search calculated, and may be no true saddle.", "Some of these results are doubtful; see the notes after them."], "sort": "scission of one of its C–H bonds", "lengths_at_its_top_Å": {"C–H, parting": 1.44}, "bader_charge_of_the_gas's_atoms_at_its_end_e": -0.59, "barrier_eV": {"r²SCAN+rVV10": 0.21, "rev-vdW-DF2": 0.18, "optB88-vdW": 0.22, "spread": "0.04 eV (19%)"}, "vibrations": "calculated", "log10_prefactor_per_second_at_250_C": 13.0, "notes_on_the_results": {"doubts": ["An approximate top stands in for its transition state, so its rate is rough.", "On its path the molecule comes near its periodic image, so the values include that contact."]}}, "log10_rate_of_the_fastest_reaction_per_site_per_second": {"r²SCAN+rVV10": [4.2, 4.1, 4.1], "rev-vdW-DF2": [4.2, 4.1, 4.1], "optB88-vdW": [4.2, 4.1, 4.1], "spread": [0.0, 0.0, 0.0]}, "other_reactions": [{"equation": "Ru(EtCp)₂ → Ru(EtCp)* + EtCp*", "no_result": "DFT followed it, but its top, its product or its rate was unsound, so its values are left out. As calculated it wasn't clearly faster than those that are given, though it might be."}], "notes_on_the_results": {"doubts": ["The bound molecule comes within 2.3 Å of its periodic image, so its energy includes that contact.", "The bound molecule has a bond far longer than in the gas (Ru–C, by 114%), so it's only loosely called whole. Its binding, and the barriers that count from it, are those of a molecule that has already opened or partly come apart."]}}, "Si₃N₄": {"cell": "1.16 nm², 105 atoms before the gas, 1×1 k-points and 510 eV", "doubts": ["Some of these results are doubtful; see the notes after them."], "whole_molecule": {"held_by": "no bond or hydrogen bond, going by distances", "shortest_distances_Å": {"its H to the face's Si": 2.65}, "bader_charge_of_the_bound_molecule_e": -0.01, "binding_energy_eV": {"r²SCAN+rVV10": -0.91, "rev-vdW-DF2": -0.8, "optB88-vdW": -1.08, "HSE06-D3(BJ)": -1.05, "ωB97M-V": -1.04, "spread": "0.28 eV (31%)"}, "vibrations": "calculated", "desorption": {"log10_prefactor_per_second_at_250_C": 17.6, "log10_rate_constant_per_second": {"r²SCAN+rVV10": [8.0, 9.8, 11.0], "rev-vdW-DF2": [9.3, 10.9, 12.0], "optB88-vdW": [6.0, 8.2, 9.7], "HSE06-D3(BJ)": [6.3, 8.5, 9.9], "ωB97M-V": [6.5, 8.6, 10.0], "spread": [3.3, 2.7, 2.3]}}}, "fastest_reaction_by_r²SCAN+rVV10_at_250_C": {"equation": "N–H* + Ru(EtCp)₂ → N–Ru(EtCp)* + EtCpH", "doubts": ["Some of these results are doubtful; see the notes after them."], "sort": "exchange of its EtCp with the face's N–H", "lengths_at_its_top_Å": {"N–H, parting": 1.43, "H–C, forming": 1.29, "Ru–N, forming": 2.11}, "barrier_eV": {"r²SCAN+rVV10": 2.53, "rev-vdW-DF2": 2.42, "optB88-vdW": 2.37, "HSE06-D3(BJ)": 2.73, "ωB97M-V": 3.03, "spread": "0.66 eV (26%)"}, "reaction_energy_with_the_by_product_in_the_gas_eV": {"r²SCAN+rVV10": 1.74, "rev-vdW-DF2": 1.67, "optB88-vdW": 1.47, "HSE06-D3(BJ)": 1.69, "ωB97M-V": 1.82, "spread": "0.35 eV (20%)"}, "desorption_barrier_of_the_by_product_eV": {"r²SCAN+rVV10": 0.66, "rev-vdW-DF2": 0.56, "optB88-vdW": 0.74, "HSE06-D3(BJ)": 0.54, "ωB97M-V": 0.48, "spread": "0.26 eV (39%)"}, "vibrations": "calculated", "log10_prefactor_per_second_at_250_C": 12.3, "notes_on_the_results": {"doubts": ["A stretch of its way has no located saddle, and a higher one may lie there.", "A path with a saddle 0.18 eV lower was passed over, for its poorer product or its other stages."]}}, "log10_rate_of_the_fastest_reaction_per_site_per_second": {"r²SCAN+rVV10": [-20.0, -16.4, -14.0], "rev-vdW-DF2": [-20.1, -16.5, -14.1], "optB88-vdW": [-16.2, -13.4, -11.4], "HSE06-D3(BJ)": [-20.8, -17.1, -14.5], "ωB97M-V": [-24.4, -20.1, -17.0], "spread": [8.2, 6.7, 5.6]}, "notes_on_the_results": {"doubts": ["The bound molecule comes within 2.7 Å of its periodic image, so its energy includes that contact."]}}}, "inhibitor_on_the_clean_surfaces": {"Ru(0001)": {"cell": "1.01 nm², 64 atoms before the gas, 3×3 k-points and 510 eV", "whole_molecule": {"held_by": "2 bonds between its Cl and the face's Ru", "shortest_distances_Å": {"its Cl to the face's Ru": 2.61}, "bader_charge_of_the_bound_molecule_e": 0.01, "binding_energy_eV": {"r²SCAN+rVV10": -0.9, "rev-vdW-DF2": -0.67, "optB88-vdW": -0.73, "spread": "0.23 eV (26%)"}, "vibrations": "calculated", "desorption": {"log10_prefactor_per_second_at_250_C": 16.3, "log10_rate_constant_per_second": {"r²SCAN+rVV10": [6.7, 8.5, 9.7], "rev-vdW-DF2": [9.4, 10.7, 11.6], "optB88-vdW": [8.7, 10.2, 11.2], "spread": [2.7, 2.2, 1.9]}}}, "fastest_reaction_by_r²SCAN+rVV10_at_250_C": {"equation": "SiMe₂Cl₂ → C₂H₅Cl₂Si* + H*, by C–H scission", "doubts": ["Some of these results are doubtful; see the notes after them."], "sort": "scission of one of its C–H bonds", "lengths_at_its_top_Å": {"C–H, parting": 1.4}, "bader_charge_of_the_gas's_atoms_at_its_end_e": -0.63, "barrier_eV": {"r²SCAN+rVV10": 0.44, "rev-vdW-DF2": 0.51, "optB88-vdW": 0.64, "spread": "0.20 eV (45%)"}, "top_eV": {"r²SCAN+rVV10": -0.46, "rev-vdW-DF2": -0.17, "optB88-vdW": -0.09, "spread": "0.37 eV (80%)"}, "vibrations": "calculated", "log10_prefactor_per_second_at_250_C": 12.0, "notes_on_the_results": {"doubts": ["By r²SCAN+rVV10 at 250 °C its H could return within a second, so its rate holds only if that H is carried off.", "Its reaction energy is that of a lower form of the product, to which no way was calculated."]}}, "log10_rate_of_the_fastest_reaction_per_site_per_second": {"r²SCAN+rVV10": [5.3, 5.2, 4.8], "rev-vdW-DF2": [3.5, 3.0, 2.6], "optB88-vdW": [2.8, 2.4, 2.2], "spread": [2.5, 2.8, 2.6]}, "other_reactions": [{"equation": "SiMe₂Cl₂ → SiC₂H₆* + Cl* + Cl*", "doubts": ["Some of these results are doubtful; see the notes after them."], "notes_on_the_results": {"doubts": ["Its reaction energy is that of a lower form of the product, to which no way was calculated."]}}, {"equation": "SiMe₂Cl₂ → SiC₂H₆* + Cl* + Cl*, in which further bonds part too", "doubts": ["Some of these results are doubtful; see the notes after them."], "r²SCAN+rVV10": {"top_eV": -0.41}, "notes_on_the_results": {"doubts": ["Bonds other than its own changed too, and the energies include that.", "Its reaction energy is that of a lower form of the product, to which no way was calculated."]}}]}, "Si₃N₄": {"cell": "1.16 nm², 105 atoms before the gas, 1×1 k-points and 510 eV", "whole_molecule": {"held_by": "1 bond between its Si and the face's N and 4 hydrogen bonds between its Cl and the face's H", "shortest_distances_Å": {"its Si to the face's N": 1.84, "its Cl to the face's H": 2.4}, "its_most_stretched_bond": "Si–Cl, by 15%", "bader_charge_of_the_bound_molecule_e": -0.04, "binding_energy_eV": {"r²SCAN+rVV10": -0.58, "rev-vdW-DF2": -0.52, "optB88-vdW": -0.68, "HSE06-D3(BJ)": -0.78, "ωB97M-V": -0.69, "spread": "0.26 eV (45%)"}, "vibrations": "calculated", "desorption": {"log10_prefactor_per_second_at_250_C": 12.4, "log10_rate_constant_per_second": {"r²SCAN+rVV10": [5.2, 6.6, 7.5], "rev-vdW-DF2": [5.5, 6.8, 7.7], "optB88-vdW": [5.6, 6.9, 7.8], "HSE06-D3(BJ)": [4.6, 6.1, 7.1], "ωB97M-V": [4.8, 6.3, 7.2], "spread": [1.0, 0.8, 0.7]}}}, "fastest_reaction_by_r²SCAN+rVV10_at_250_C": {"equation": "N–H* + SiMe₂Cl₂ → N–SiMe₂Cl* + HCl", "sort": "exchange of its Cl with the face's N–H", "lengths_at_its_top_Å": {"N–H, parting": 1.44, "Si–Cl, parting": 3.31, "Si–N, forming": 1.74}, "earlier_saddle_on_the_way_to_the_bound_molecule_eV": {"r²SCAN+rVV10": 0.03, "rev-vdW-DF2": 0.06, "optB88-vdW": -0.1, "HSE06-D3(BJ)": -0.12, "ωB97M-V": -0.05, "spread": "0.18 eV"}, "barrier_eV": {"r²SCAN+rVV10": 0.41, "rev-vdW-DF2": 0.4, "optB88-vdW": 0.4, "HSE06-D3(BJ)": 0.46, "ωB97M-V": 0.56, "spread": "0.16 eV (39%)"}, "top_eV": {"r²SCAN+rVV10": -0.16, "rev-vdW-DF2": -0.12, "optB88-vdW": -0.28, "HSE06-D3(BJ)": -0.32, "ωB97M-V": -0.13, "spread": "0.20 eV (125%)"}, "reaction_energy_with_the_by_product_in_the_gas_eV": {"r²SCAN+rVV10": -0.2, "rev-vdW-DF2": -0.2, "optB88-vdW": -0.33, "HSE06-D3(BJ)": -0.39, "ωB97M-V": -0.32, "spread": "0.19 eV (95%)"}, "desorption_barrier_of_the_by_product_eV": {"r²SCAN+rVV10": 1.05, "rev-vdW-DF2": 0.95, "optB88-vdW": 1.01, "HSE06-D3(BJ)": 1.12, "ωB97M-V": 1.0, "spread": "0.17 eV (16%)"}, "vibrations": "calculated and estimated", "log10_prefactor_per_second_at_250_C": 13.5, "notes_on_the_results": {"doubts": ["Bonds other than its own changed too, and the energies include that.", "The bound molecule, or a like form of it, lies on its path, past a saddle at +0.03 eV in r²SCAN+rVV10. That saddle counts in the rate from the gas and in desorption, though another way in might be lower. The top that is given is the highest after it, and its vibrations are estimated.", "At its path's end the HCl has given its proton to another atom, so its desorption energy includes its forming again."]}}, "log10_rate_of_the_fastest_reaction_per_site_per_second": {"r²SCAN+rVV10": [-1.4, -1.1, -0.9], "rev-vdW-DF2": [-1.7, -1.3, -1.1], "optB88-vdW": [0.3, 0.2, 0.2], "HSE06-D3(BJ)": [0.5, 0.4, 0.4], "ωB97M-V": [-0.4, -0.3, -0.2], "spread": [2.2, 1.7, 1.5]}, "other_reactions": [{"equation": "SiMe₂Cl₂ → SiC₂H₆Cl* + Cl*", "r²SCAN+rVV10": {"reaction_energy_eV": -0.83}, "notes_on_the_results": {"doubts": ["At 250 °C its product mostly falls back."]}}]}}, "inhibitor_layers": {"Ru(0001)": {"form": "a layer of SiC₂H₅Cl₂ from SiMe₂Cl₂, held by C–Ru and Cl–Ru bonds (SiMe₂Cl₂ → SiC₂H₅Cl₂* + ½ H₂)", "molecules_in_the_cell": 4, "molecules_per_nm2": 2.5, "height_Å": 5.2, "bonds_to_the_face": {"Si–Ru": {"for_each_molecule": 0.2, "mean_Å": 2.29}, "C–Ru": {"for_each_molecule": 2.8, "mean_Å": 2.24}, "Cl–Ru": {"for_each_molecule": 1.2, "mean_Å": 2.62}}, "share_of_the_face_hidden_from_above": 0.82, "widest_opening_from_above_Å": 1.9, "widest_opening_with_one_missing_Å": 5.7, "energy_of_adding_the_first_eV": {"r²SCAN+rVV10": -0.85, "rev-vdW-DF2": -0.61, "optB88-vdW": -0.61, "spread": "0.24 eV (28%)"}, "loss_by_heat": {"doubts": ["Only the scission of one of each molecule's Si–C bonds was searched. Its other bonds may part far sooner.", "Some of these results are doubtful; see the notes after them."], "vibrations": "estimated", "log10_rate_of_crossing_its_top_per_molecule_per_second": {"r²SCAN+rVV10": [12.9, 13.0, 13.1], "rev-vdW-DF2": [12.9, 13.0, 13.1], "optB88-vdW": [12.9, 13.0, 13.1], "spread": [0.0, 0.0, 0.0]}, "notes_on_the_results": {"doubts": ["No barrier was found on the path to its product.", "Bonds other than its own changed too, and the energies include that.", "In SiC₂H₅Cl₂* → SiCH₃Cl* + CH₂* + Cl* nothing was followed to the gas. Its products lie where the path ended, which may be far above their lowest places. So the molecule may decompose nearly as fast as it crosses that top.", "The layer stops before it's crowded, as one more molecule reacted further. Its open sites may make a loss far easier than in a denser layer.", "Of the layer's molecules, 1 broke further as it was packed. Only the others were tried, and the best held of those where the better-held half has none."]}}, "notes_on_the_results": {"doubts": ["With one more molecule, other bonds changed as DFT relaxed it, so a denser layer of further products may form."]}}, "Si₃N₄": {"form": "a layer of SiC₂H₆Cl from SiMe₂Cl₂, held by Si–N bonds, in place of some of the face's H (SiMe₂Cl₂ + H* → SiC₂H₆Cl* + HCl)", "molecules_in_the_cell": 3, "molecules_per_nm2": 2.6, "height_Å": 3.3, "bonds_to_the_face": {"Si–N": {"for_each_molecule": 1.0, "mean_Å": 1.71}}, "share_of_the_face_hidden_from_above": 0.76, "widest_opening_from_above_Å": 4.3, "widest_opening_with_one_missing_Å": 4.8, "face's_protons_left_in_the_cell": {"N–H": 12}, "energy_of_adding_the_first_eV": {"r²SCAN+rVV10": -0.2, "rev-vdW-DF2": -0.19, "optB88-vdW": -0.33, "HSE06-D3(BJ)": -0.38, "ωB97M-V": -0.32, "spread": "0.19 eV (95%)"}, "loss_by_heat": {"equation": "C₂H₇ClNSi* + H* → C₂H₈ClNSi", "doubts": ["Some of these results are doubtful; see the notes after them."], "top_eV": {"rev-vdW-DF2": 2.25, "optB88-vdW": 2.33, "ωB97M-V": 2.58}, "reaction_energy_with_the_by_product_in_the_gas_eV": {"r²SCAN+rVV10": 3.49, "rev-vdW-DF2": 3.16, "optB88-vdW": 3.45, "HSE06-D3(BJ)": 3.7, "ωB97M-V": 3.75, "spread": "0.59 eV (17%)"}, "vibrations": "calculated", "log10_rate_per_molecule_per_second": {"r²SCAN+rVV10": [-21.2, -13.5, -8.3], "rev-vdW-DF2": [-17.4, -10.4, -5.7], "optB88-vdW": [-20.8, -13.1, -8.0], "HSE06-D3(BJ)": [-23.8, -15.6, -10.1], "ωB97M-V": [-24.4, -16.1, -10.4], "spread": [7.0, 5.7, 4.7]}, "notes_on_the_results": {"doubts": ["The layer is crowded, in that its weakest molecule gains 0.4 eV less than a lone one in r²SCAN+rVV10. Any one molecule's loss can relieve that, so a fast loss may only thin the layer."]}}}}, "precursor_on_a_full_layer": {"Si₃N₄": {"cell": "1.16 nm², with 132 atoms in the slab and its layer, 1×1 k-points and a cutoff of 510 eV", "whole_molecule": {"held_by": "no bond or hydrogen bond, going by distances", "shortest_distances_Å": {"its C to an inhibitor's H": 2.57}, "height_of_its_Ru_above_the_undisturbed_layer's_highest_heavy_atom_Å": 2.4, "bader_charge_of_the_bound_molecule_e": 0.0, "binding_energy_eV": {"r²SCAN+rVV10": -0.82, "rev-vdW-DF2": -0.76, "optB88-vdW": -1.1, "HSE06-D3(BJ)": -0.89, "ωB97M-V": -0.95, "spread": "0.34 eV (41%)"}, "vibrations": "estimated", "desorption": {"log10_prefactor_per_second_at_250_C": 18.2, "log10_rate_constant_per_second": {"r²SCAN+rVV10": [9.8, 11.5, 12.5], "rev-vdW-DF2": [10.6, 12.1, 13.0], "optB88-vdW": [6.5, 8.8, 10.3], "HSE06-D3(BJ)": [9.0, 10.8, 12.0], "ωB97M-V": [8.2, 10.1, 11.4], "spread": [4.1, 3.3, 2.7]}}}, "fastest_reaction_by_r²SCAN+rVV10_at_250_C": {"equation": "N–H* + Ru(EtCp)₂ → N–Ru(EtCp)* + EtCpH", "doubts": ["Its way in between the inhibitors wasn't followed all the way from the gas, and may have a higher point.", "Some of these results are doubtful; see the notes after them."], "sort": "exchange of its EtCp with the face's N–H", "lengths_at_its_top_Å": {"N–H, parting": 1.55, "H–C, forming": 1.28, "Ru–N, forming": 2.32}, "barrier_eV": {"r²SCAN+rVV10": 4.22, "rev-vdW-DF2": 4.16, "optB88-vdW": 4.11, "HSE06-D3(BJ)": 4.41, "ωB97M-V": 4.57, "spread": "0.46 eV (11%)"}, "reaction_energy_with_the_by_product_in_the_gas_eV": {"r²SCAN+rVV10": 2.09, "rev-vdW-DF2": 2.11, "optB88-vdW": 1.86, "HSE06-D3(BJ)": 2.05, "ωB97M-V": 2.11, "spread": "0.25 eV (12%)"}, "desorption_barrier_of_the_by_product_eV": "The products lie under 0.1 eV higher apart than where the path ended, which may be a strained state.", "vibrations": "estimated", "log10_prefactor_per_second_at_250_C": 13.8, "notes_on_the_results": {"doubts": ["Its saddle wasn't followed down to the reactants and the products."]}}, "log10_rate_of_the_fastest_reaction_per_site_per_second": {"r²SCAN+rVV10": [-40.4, -32.8, -27.6], "rev-vdW-DF2": [-40.5, -32.9, -27.6], "optB88-vdW": [-35.7, -29.0, -24.4], "HSE06-D3(BJ)": [-41.9, -34.0, -28.6], "ωB97M-V": [-43.0, -34.9, -29.4], "spread": [7.3, 5.9, 5.0]}}}, "precursor_on_a_layer_with_one_molecule_missing": {"Si₃N₄": {"cell": "1.16 nm², with 123 atoms in the slab and its layer, 1×1 k-points and a cutoff of 510 eV", "whole_molecule": {"held_by": "no bond or hydrogen bond, going by distances", "shortest_distances_Å": {"its C to the face's H": 2.31}, "height_of_its_Ru_above_the_undisturbed_layer's_highest_heavy_atom_Å": 1.3, "bader_charge_of_the_bound_molecule_e": 0.0, "binding_energy_eV": {"r²SCAN+rVV10": -0.93, "rev-vdW-DF2": -0.82, "optB88-vdW": -1.14, "HSE06-D3(BJ)": -1.01, "ωB97M-V": -1.08, "spread": "0.32 eV (34%)"}, "vibrations": "estimated", "desorption": {"log10_prefactor_per_second_at_250_C": 18.2, "log10_rate_constant_per_second": {"r²SCAN+rVV10": [8.5, 10.4, 11.7], "rev-vdW-DF2": [9.8, 11.4, 12.5], "optB88-vdW": [6.0, 8.3, 9.9], "HSE06-D3(BJ)": [7.5, 9.6, 11.0], "ωB97M-V": [6.7, 9.0, 10.4], "spread": [3.8, 3.1, 2.6]}}}, "fastest_reaction_by_r²SCAN+rVV10_at_250_C": {"equation": "N–H* + Ru(EtCp)₂ → N–Ru(EtCp)* + EtCpH", "sort": "exchange of its EtCp with the face's N–H", "lengths_at_its_top_Å": {"N–H, parting": 1.36, "H–C, forming": 1.38, "Ru–N, forming": 2.18}, "barrier_eV": {"r²SCAN+rVV10": 2.82, "rev-vdW-DF2": 2.72, "optB88-vdW": 2.67, "HSE06-D3(BJ)": 3.03, "ωB97M-V": 3.28, "spread": "0.61 eV (22%)"}, "reaction_energy_with_the_by_product_in_the_gas_eV": {"r²SCAN+rVV10": 1.99, "rev-vdW-DF2": 1.95, "optB88-vdW": 1.68, "HSE06-D3(BJ)": 1.91, "ωB97M-V": 1.99, "spread": "0.31 eV (16%)"}, "desorption_barrier_of_the_by_product_eV": {"r²SCAN+rVV10": 1.11, "rev-vdW-DF2": 1.05, "optB88-vdW": 1.22, "HSE06-D3(BJ)": 0.94, "ωB97M-V": 0.93, "spread": "0.29 eV (26%)"}, "vibrations": "estimated", "log10_prefactor_per_second_at_250_C": 12.5}, "log10_rate_of_the_fastest_reaction_per_site_per_second": {"r²SCAN+rVV10": [-23.8, -19.6, -16.8], "rev-vdW-DF2": [-23.8, -19.6, -16.8], "optB88-vdW": [-19.5, -16.1, -13.8], "HSE06-D3(BJ)": [-25.2, -20.8, -17.7], "ωB97M-V": [-27.4, -22.6, -19.2], "spread": [7.9, 6.5, 5.4]}}}, "comparison": {"about": "These are calculated steps on ideal slabs, and no forecast of whether or where a film grows, even where the methods agree. A rule that we built on such steps called 22 of 50 published cases of selective deposition rightly (44%), where always saying “no selectivity” gets 25. What follows comes from the same states as the rates above. The precursor's uptake is how often an empty site gains it for at least a second. Where the bound molecule stays that long, every collision is assumed to count, less any that a calculated saddle before that state turns back. Otherwise it's the collisions times the chance of its likeliest reaction that leaves its central atom there. It has a range where a product can fall back or carry that atom off, or where the whole molecule, if it ignored its neighbours, would fill most sites but leaves within a second, as the further step that uses that state up takes a second or no time. Where r²SCAN+rVV10 has a by-product leave within that second, its calculated exit is the further step, and gives no range. By our own criterion the inhibitor stays where a lone molecule takes the layer's form within 100 s at 100 Pa, and then can't return to the gas within a second. A form that loses an H to a metal, or an acidic one to a bare metallic nitride's N or a metal's adsorbed O (whose hop to the metal is assumed), stays instead unless it's over 0.2 eV uphill in free energy, with that H adsorbed or gone as H₂ at 0.1 Pa, and always where we lack the H's energy. The layer is then taken to be complete, unless heat removes one of its molecules, or takes one over the top of a scission on a metal (other than a β hydrogen's), within a second, which may only thin it, and the precursor then has no rate. Nor has it where a form that wouldn't last crosses such a top, or loses one of two fragments other than H, sooner than it returns to the gas. Otherwise, where no form stays the surface is taken to be clean, though a few molecules may still break there, and where only another form does, whose layer wasn't calculated, the precursor has no rate. A layer is full by our own cut-off on what a further molecule gains, and a missing molecule's site is as it was before the inhibitor came. Further bonds, cross-links and reactions of a molecule's leftover ligands are left out, and only a few sorts of loss were searched. A form that has given off a by-product is assumed not to return, though on a hydroxylated oxide it might, by taking a neighbouring OH's proton.", "the_inhibitor's_fate": {"Ru(0001)": {"note": "These leave out a possible way of decomposing, which wasn't searched.", "r²SCAN+rVV10": ["thins or decomposes", "thins or decomposes", "thins or decomposes"], "rev-vdW-DF2": ["thins or decomposes", "thins or decomposes", "thins or decomposes"], "optB88-vdW": ["thins or decomposes", "thins or decomposes", "thins or decomposes"]}, "Si₃N₄": {"r²SCAN+rVV10": ["stays", "stays", "stays"], "rev-vdW-DF2": ["stays", "stays", "stays"], "optB88-vdW": ["stays", "stays", "stays"], "HSE06-D3(BJ)": ["stays", "stays", "stays"], "ωB97M-V": ["stays", "stays", "stays"]}}, "log10_of_the_precursor's_uptake_on_Ru(0001)_over_that_on_Si₃N₄": {"without the inhibitor": {"r²SCAN+rVV10": [24.2, 20.6, 18.1], "rev-vdW-DF2": [24.3, 20.7, 18.2], "optB88-vdW": [20.4, 17.5, 15.5], "spread": [3.9, 3.2, 2.7]}}, "at_250_C": {"the inhibitor": "By r²SCAN+rVV10, on Ru(0001) the inhibitor thins or decomposes, and on Si₃N₄ it stays. On Ru(0001) the layer's form lasts only if the H that it loses is carried off. On Ru(0001) heat breaks up a better-held molecule of the layer in very roughly 10^-13 s (SiC₂H₅Cl₂* → SiCH₃Cl* + CH₂* + Cl*, -1.3 eV), though its fragments may rejoin. What that leaves can differ from the calculated gap. On Ru(0001) 1 of the layer's 4 molecules broke further as it was packed. On Si₃N₄ each of its molecules keeps a reactive group on its Si, whose further reactions are left out. On Si₃N₄ no rate is given for the layer's loss by H₂.", "without the inhibitor": "By r²SCAN+rVV10, on Ru(0001) the precursor binds by 3.2 eV and stays, and is assumed to be taken up at every collision, which is an upper limit, as any barrier on its way in is left out. On Ru(0001) its bound state already has a bond far longer than in the gas, and so is partly reacted. On Si₃N₄ the precursor is taken up by reacting (N–H* + Ru(EtCp)₂ → N–Ru(EtCp)* + EtCpH), at under 10^-10 s⁻¹. On Si₃N₄ part of that reaction's way has no calculated top, so the rate may be too high. On Si₃N₄ that reaction may have an easier way than the one that is given, so the rate may be too low. Its calculated uptake is at least tenfold faster on Ru(0001) by all 3 methods."}}, "run_times": {"about": "Measured hours of all the calculations that this pair draws on, most of which other records share. A card is a GPU.", "programs": ["dft", "dft", "PET-MAD-S 1.6.0", "simple-dftd3 1.7"], "r²SCAN+rVV10": {"core_hours": 1650.79, "card_hours": 0.31}, "rev-vdW-DF2": {"core_hours": 145.44}, "optB88-vdW": {"core_hours": 178.76}, "HSE06-D3(BJ)": {"core_hours": 33.53, "card_hours": 0.04}, "ωB97M-V": {"core_hours": 185.41, "card_hours": 0.07}, "searches, and other runs": {"core_hours": 471.11, "card_hours": 0.19}}}